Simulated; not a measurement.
{"formula": "Y3Mg3PdAu2", "space_group": "P-62m", "property": "electric field gradients and quadrupole couplings", "method": {"name": "r²SCAN", "program": "our DFT code", "known_error": "These runs use's own PAW data, which differ from the ground state's."}, "notes": ["The gradients are for atoms at rest. Vzz is the tensor's principal value of largest size. A coupling is the size of eQVzz/h, for the isotope's tabulated quadrupole moment Q (Stone, IAEA, INDC(NDS)-0833, 2021).", "Spin–orbit coupling is left out, which can move the gradients at and beside Au. In our tests it moved some heavy elements' by next to nothing, and Bi's in Bi₂Se₃ by over half."], "caution": "Some of these results are doubtful; see the notes after them.", "values": {"sites": {"Y": {"Vzz_1e21_V_per_m2": 2.58, "asymmetry": 0.84}, "Mg": {"Vzz_1e21_V_per_m2": 0.45, "asymmetry": 0.8, "isotope": "25Mg", "quadrupole_coupling_size_MHz": 2.14, "highest_NQR_line_MHz": 0.586}, "Pd": {"Vzz_1e21_V_per_m2": 1.16, "asymmetry": 0.0, "isotope": "105Pd", "quadrupole_coupling_size_MHz": 18.5, "highest_NQR_line_MHz": 5.54}, "Au": {"Vzz_1e21_V_per_m2": 15.7, "asymmetry": 0.0, "Vzz_axis": "along c", "isotope": "197Au", "quadrupole_coupling_size_MHz": 207, "highest_NQR_line_MHz": 104}}}, "structure": {"cell": {"a": 7.555, "c": 4.068}, "sites": [["Y", "3f", 0.4105, 0, 0], ["Mg", "3g", 0.7594, 0, 0.5], ["Pd", "1a", 0, 0, 0], ["Au", "2d", "1/3", "2/3", 0.5]], "relaxed_in": "r²SCAN", "starting_structure": "a calculated one from the Open Quantum Materials Database"}, "ground_state": {"method": "r²SCAN", "program": "our DFT code", "energy_above_hull_meV_per_atom": 1, "magnetic_order": "none"}, "notes_on_the_results": {"notes": ["By Löwdin's projections in our DFT code, Au's d orbitals hold 9.62 electrons, and dxy + dx²−y² − (dxz + dyz)/2 − dz² is +0.02, with z along the axis of Vzz. These counts move charge from anions to cations, so they compare only between sites with like neighbours, and to about 0.03 electron. A positive imbalance makes Vzz more positive, but uneven p orbitals, which aren't counted, often outweigh it.", "The gradient at Pd is what is left of large parts that cancel. In our repeats of gradients over 0.3 × 10²¹ V/m² that passed our other checks, our DFT code's and VASP's sizes differed by over a quarter at 3 of 36 sites of Pd.", "The gradient at Au is less sure than the known error says. Those of linear gold(I) were 11 to 38% too small, and those of square-planar gold(III) up to 1.9 mm/s off, most of all where the measured one is near zero.", "At Y, Mg and Pd, a coarser mesh of k-points may change the gradient by up to a quarter, or by 0.04 × 10²¹ V/m² where it is small.", "Where the asymmetry is near 1, Vzz's sign and axis say little."]}, "run_times": {"this_property": ["Our DFT code, r²SCAN single point with electric field gradients (9 atoms, 2,420 k-points): 48 s on 4 vCPUs (Intel Xeon).", "Our DFT code, r²SCAN single point with electric field gradients on a coarser k-mesh as a check (9 atoms, 1,296 k-points): 66 s on 4 vCPUs (Intel Xeon).", "Our DFT code, r²SCAN single point (9 atoms, 588 k-points): 35 s on 4 vCPUs (AMD EPYC).", "Together these used 9.9 vCPU-minutes."]}}